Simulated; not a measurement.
{"formula": "Rb3PtH5", "space_group": "P4/mbm", "property": "refractive index and optical absorption", "method": {"name": "r²SCAN by independent particles, moved to HSE06's gap, without excitons, local fields, phonons or spin–orbit coupling", "program": "dft", "known_error": "In our tests on 54 crystals with direct gaps over 1.2 eV, it missed the refractive index measured below the gap by 3% on average, while Abbe numbers were about a quarter too high, and absorption near the edge was often only half the measured."}, "notes": ["If p, d or f levels of Pt form a band edge, spin–orbit coupling mixes them, which can brighten a weak or forbidden transition, though not one that parity forbids, and can shrink the spread between polarisations.", "The onsets share the error of HSE06's gap. In our tests on nine compounds of Pd, Pt or Ir without moments, none an oxide, fluoride or chloride, HSE06 missed the measured gap by 0.3 eV on average, either way.", "The remaining notes are on the crystal's structure and ground state.", "The gap in r²SCAN is typically 20 to 30% too narrow, by our tests."], "values": {"refractive_index_at_long_wavelengths": 1.77, "electronic_permittivity": 3.15, "refractive_index_at_589_nm": 1.83, "refractive_index_at_589_nm_by_polarisation": {"across c": 1.82, "along c": 1.83}, "birefringence_at_long_wavelengths": 0.017, "birefringence_at_589_nm": 0.011, "abbe_number": 19, "onset_of_direct_absorption_at_1_per_μm_eV": 4.27, "onset_above_band_gap_eV": 0.59, "onset_of_direct_absorption_at_10_per_μm_eV": 4.46, "direct_absorption_at_589_nm_per_μm": 0, "efficiency_of_an_ideal_solar_cell_0.5_μm_thick_by_direct_absorption_percent": 0.0}, "structure": {"cell": {"a": 7.726, "c": 5.96}, "sites": [["Rb", "2a", 0, 0, 0], ["Rb", "4h", 0.184, 0.684, 0.5], ["Pt", "2d", 0, 0.5, 0], ["H", "2b", 0, 0, 0.5], ["H", "8k", 0.3921, 0.8921, 0.1931]], "relaxed_in": "r²SCAN", "starting_structure": "a calculated one from the Materials Project"}, "ground_state": {"method": "r²SCAN", "program": "dft", "energy_above_hull_meV_per_atom": 4, "magnetic_order": "none"}, "notes_on_the_results": {"notes": ["Every transition is moved up by 0.70 eV, which makes the least direct gap 4.20 eV, as in HSE06. The band gap in HSE06 is 3.68 eV, and without phonons nothing is absorbed between the two.", "The transition across r²SCAN's least direct gap, at Z, is weak: its Kane energy 2|p|²/m is 0.79 eV, as a mean over polarisations (1.2 across c and 0.00 along c). That is summed over the 2 transitions within about 0.03 eV of the lowest. The first transition at that point whose mean Kane energy is 1 eV or more lies 0.73 eV higher.", "Some polarisation reaches 1 per μm at 4.24 eV, and at 4.52 eV all of them do, a spread of 0.28 eV. By axis, it is first reached at 4.24 eV across c and 4.52 eV along c.", "Up to 11 eV, the mean ε₂, smoothed, has peaks of 3.6 at 4.9 eV, 6.4 at 6.5 eV and 2.4 at 9.7 eV."]}, "run_times": {"this_property": ["HSE06 single point with band energies (18 atoms, 16 k-points, bands at 2 k-points): 31 s on 16 vCPUs (Intel Xeon).", "r²SCAN single point with independent-particle optics, 2 runs (18 atoms, 48 k-points): 10 s (1 k-point for the optics, 47 empty bands) and 2.9 min (79 empty bands) on 4 vCPUs (AMD EPYC).", "Together these used 20 vCPU-minutes."]}}